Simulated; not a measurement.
{"formula": "SrHfO3", "space_group": "R-3c", "property": "electric field gradients and quadrupole couplings", "method": {"name": "r²SCAN", "program": "dft", "known_error": "In our tests on 74 crystals, 83 quadrupole couplings of various elements lay typically 10% from the measured ones, and within 25% four times in five, though small ones can be far off."}, "notes": ["The gradients are for atoms at rest. Vzz is the tensor's principal value of largest size. A coupling is the size of eQVzz/h, for the isotope's tabulated quadrupole moment Q (Stone, IAEA, INDC(NDS)-0833, 2021).", "Spin–orbit coupling is left out, which can move the gradients at and beside Hf. In our tests it moved some heavy elements' by next to nothing, and Bi's in Bi₂Se₃ by over half.", "The remaining notes are on the crystal's structure and ground state.", "The gap in r²SCAN is typically 20 to 30% too narrow, by our tests."], "structure": {"cell": {"a": 5.8, "c": 14.106}, "sites": [["Sr", "6a", 0, 0, 0.25], ["Hf", "6b", 0, 0, 0], ["O", "18e", 0.4371, 0, 0.25]], "relaxed_in": "r²SCAN", "starting_structure": "a calculated one from the Open Quantum Materials Database"}, "values": {"sites": {"Sr": {"Vzz_1e21_V_per_m2": 4.9, "asymmetry": 0.0, "isotope": "87Sr", "quadrupole_coupling_size_MHz": 36.1, "highest_NQR_line_MHz": 6.02}, "Hf": {"Vzz_1e21_V_per_m2": 4.61, "asymmetry": 0.0, "isotope": "177Hf", "quadrupole_coupling_size_MHz": 376, "highest_NQR_line_MHz": 80.5}, "O": {"Vzz_1e21_V_per_m2": 1.05, "asymmetry": 0.1, "Vzz_axis": "at 77° to its shortest bond (to Hf)", "isotope": "17O", "quadrupole_coupling_size_MHz": 0.652, "highest_NQR_line_MHz": 0.195}}}, "ground_state": {"method": "r²SCAN", "program": "dft", "energy_above_hull_meV_per_atom": 0, "magnetic_order": "none"}, "notes_on_the_results": {"notes": ["Among the atoms of O, Vzz lies along 3 different directions.", "By Löwdin's projections, O's p orbital along the axis of Vzz holds 1.67 electrons, and the two across it 1.67 each on average. These counts move charge from anions to cations, so they compare only between sites with like neighbours, and to about 0.03 electron. In our tests an imbalance of under 0.2 electron followed the gradient poorly."]}, "run_times": {"this_property": ["r²SCAN single point with electric field gradients (10 atoms, 7×7×7 k-mesh): 9 s on 4 vCPUs (AMD EPYC).", "r²SCAN single point (10 atoms, 7×7×7 k-mesh): 11 s on 4 vCPUs (AMD EPYC).", "Together these used 80 vCPU-seconds."]}}